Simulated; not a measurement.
{"formula": "FeRh2Cu", "space_group": "Fm-3m", "property": "magnetic ground state among collinear orders", "method": {"name": "r²SCAN", "program": "dft", "known_error": "On metals of V to Ni other than oxides and halides in our tests, it told rightly whether a magnet has a net moment or is an antiferromagnet in 82 of 96, made strong magnets' net moments 14% too large on average, and gave moments to 13 of 22 that have no magnetic order. Its competing phases and elements may have used any of our builds. Put on one zero, their energies agreed within 0.13 meV per atom in nine of ten, but about one magnetic run in fifty ended in another state."}, "notes": ["The moments are spins alone, and a site's is that within a sphere whose radius is about 0.4 of its atom's shortest bond.", "r²SCAN puts the magnetic metals Cr, Fe and Co too low in energy beside many of their compounds, so one that has been made can seem unstable, most of all where that element is among its competing phases.", "Plain r²SCAN's moments in the antiferromagnetic metals that we tested were about right where the measured ones are large, but 1 to 2 μB too high where those are about 2 μB or less. Plain r²SCAN also gives moments, small or large, to many metals that have no magnetic order."], "caution": "Some of these results are doubtful; see the notes after them.", "values": {"magnetic_order": "antiferromagnetic", "kind_of_order_is_decided_in_this_method": true, "net_moment_μB_per_formula_unit": 0.0, "site_moments_μB": {"Fe": [3.36, -3.36], "Rh": [0.78, -0.78, 0.37, -0.37], "Cu": [0.05, -0.05, 0.0]}, "list_of_orders": [{"order": "parallel spins", "energy_meV_per_magnetic_atom": 0}, {"order": "the ground state's order (spins opposed in 1/4 of the Fe–Fe pairs at 4.20 Å and half at 5.93 Å)", "energy_meV_per_magnetic_atom": 7.7}, {"order": "spins opposed in half of the Fe–Fe pairs at 4.20 Å and all at 5.93 Å", "energy_meV_per_magnetic_atom": 76}, {"order": "spins opposed in 2/3 of the Fe–Fe pairs at 4.20 Å and 1/3 at 5.93 Å", "energy_meV_per_magnetic_atom": 163}]}, "structure": {"cell": {"a": 5.921}, "sites": [["Fe", "4a", 0, 0, 0], ["Rh", "8c", 0.25, 0.25, 0.25], ["Cu", "4b", 0.5, 0.5, 0.5]], "relaxed_in": "r²SCAN", "starting_structure": "a calculated one from the Alexandria database"}, "ground_state": {"method": "r²SCAN", "program": "dft", "energy_above_hull_meV_per_atom": 53}, "notes_on_the_results": {"notes": ["By their coarse meshes of k-points, the list's energies can be several meV off.", "Spins are opposed in 1/4 of the Fe–Fe pairs at 4.19 Å and in half at 5.92 Å. The spins form (111) layers 3.4 Å apart, two up and two down.", "This is the lowest state found from seven collinear starts. The list's distances and energies, per Fe, are from rougher runs with fewer k-points, on the structure relaxed from parallel spins. With the two compared states relaxed and with the full k-points, this state lies 5.7 meV per Fe below parallel spins. The list leaves out further states, from +163 up.", "In its magnetic order, a distortion shifts atoms by up to 0.03 Å, which is averaged out in the structure that is given.", "The ground state leaves out spin–orbit coupling, which is strong on Rh, and can change or remove the moments, and with them the order and any gap."]}}